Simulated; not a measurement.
{"formula": "SrRuGe3", "space_group": "I4mm", "property": "Bader charges", "method": {"name": "r²SCAN, with Bader's analysis of the density", "program": "our DFT code", "known_error": "In our tests on over 100 crystals, our DFT code's and VASP's mean charges of an element differed by 0.01 e in the median, and by about 0.3 e at most, in perchlorates, where our DFT code's match a calculation with all the electrons."}, "notes": ["Sites are numbered by element in the order of the structure's list, and are given only where an element's atoms differ by 0.05 e or more.", "A Bader charge is not an oxidation state: in a salt it's usually smaller, and in an alloy it also counts how the atoms share the space.", "Our own script averages the atoms' charges, and gives any maximum of the density on a bond between two like atoms of a non-metal or metalloid to those atoms.", "Electrons between the atoms, as in an electride, count as an atom's unless the density has a maximum there."], "values": {"mean_charges_e": {"Sr": 1.39, "Ru": -0.73, "Ge": -0.22}, "charges_of_unlike_sites_e": {"Ge1": -0.36, "Ge2": -0.15}, "mean_basin_volumes_Å3": {"Sr": 18.1, "Ru": 21.4, "Ge": 20.7}}, "structure": {"cell": {"a": 4.47, "c": 10.153}, "sites": [["Sr", "2a", 0, 0, 0], ["Ru", "2a", 0, 0, 0.3484], ["Ge", "2a", 0, 0, 0.5829], ["Ge", "4b", 0, 0.5, 0.2464]], "relaxed_in": "r²SCAN", "starting_structure": "a calculated one from the Alexandria database"}, "ground_state": {"method": "r²SCAN", "program": "our DFT code", "energy_above_hull_meV_per_atom": 63, "magnetic_order": "none"}, "run_times": {"this_property": ["Our DFT code, r²SCAN single point with Bader charges (5 atoms, 864 k-points): 23 s on 4 vCPUs (AMD EPYC)."]}}